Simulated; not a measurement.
{"formula": "YSb3Se6", "space_group": "P2_1/m", "property": "relaxed structure and formation energy", "method": {"name": "r²SCAN+rVV10", "program": "dft", "known_error": "On crystals of molecules or chains in our tests, it missed measured formation enthalpies by 0.07 eV per atom and volumes by 3% on average. Its competing phases and elements may have used any of our builds. Put on one zero, their energies agreed within 0.13 meV per atom in nine of ten, but about one magnetic run in fifty ended in another state."}, "notes": ["The values with spin–orbit coupling rest on a further run, with no atom moved. All the others leave it out.", "The hull is built from a list of measured and predicted phases of these elements, in the same method. Most of those were relaxed by a learned potential and then loosely by DFT, which in a few left the potential's cell as it was.", "In our tests the cohesive energies of 22 transition metals missed by 0.4 eV per atom on average, and a compound carries its elements' errors in proportion.", "A label such as Sb1 counts that element's sites, in the structure's order.", "The formation energy is relative to hcp Y (ferromagnetic in r²SCAN+rVV10, unlike the real metal; the moments lower that metal by about 40 meV per Y atom), rhombohedral Sb and trigonal Se.", "Our list of phases has no other structure of this formula, so none was compared.", "Without spin–orbit coupling, a narrow gap in r²SCAN+rVV10 of a compound of Sb, Te, Hg or Tl can be too wide as well as too narrow."], "caution": "Some of these results are doubtful; see the notes after them.", "structure": {"cell": {"a": 11.84, "b": 3.966, "c": 12.062, "beta": 101.63}, "sites": [["Y", "2e", 0.185, 0.25, 0.0266], ["Sb", "2e", 0.3383, 0.25, 0.4181], ["Sb", "2e", 0.5887, 0.25, 0.1595], ["Sb", "2e", 0.9723, 0.25, 0.7025], ["Se", "2e", 0.1207, 0.25, 0.452], ["Se", "2e", 0.2583, 0.25, 0.7934], ["Se", "2e", 0.6133, 0.25, 0.432], ["Se", "2e", 0.622, 0.25, 0.9529], ["Se", "2e", 0.7849, 0.25, 0.7837], ["Se", "2e", 0.9623, 0.25, 0.1083]], "relaxed_in": "r²SCAN+rVV10", "before_relaxation": {"source": "a calculated one from the Alexandria database", "space_group": "P2_1/m", "cell": {"a": 12.094, "b": 4.02, "c": 12.326, "beta": 105.07}, "sites": [["Y", "2e", 0.1875, 0.25, 0.0322], ["Sb", "2e", 0.3377, 0.25, 0.4277], ["Sb", "2e", 0.5986, 0.25, 0.1514], ["Sb", "2e", 0.9664, 0.25, 0.7091], ["Se", "2e", 0.1205, 0.25, 0.4509], ["Se", "2e", 0.2465, 0.25, 0.8019], ["Se", "2e", 0.6023, 0.25, 0.4206], ["Se", "2e", 0.6184, 0.25, 0.9425], ["Se", "2e", 0.7765, 0.25, 0.7787], ["Se", "2e", 0.9668, 0.25, 0.103]]}}, "values": {"formation_energy_eV_per_atom": -0.752, "energy_above_hull_meV_per_atom": 12, "cohesive_energy_eV_per_atom": 3.65, "band_gap_eV": 0.69, "gap_is_direct": false, "least_direct_gap_eV": 0.74, "density_g_per_cm3": 5.56, "volume_Å3_per_atom": 27.74, "magnetic_order": "none", "formation_energy_with_spin_orbit_eV_per_atom": -0.746, "band_gap_with_spin_orbit_eV": 0.63, "least_direct_gap_with_spin_orbit_eV": 0.69, "dimensions_of_bonding": 1, "is_polar": false, "nearest_neighbours_Å": {"Sb–Se": 2.6, "Y–Se": 2.91}, "neighbours": {"Y": "8 Se at 2.91 to 3.11 Å", "Sb1 and Sb2": "6 Se (3 at 2.60 to 2.69 and 3 at 3.23 to 3.26 Å)", "Sb3": "6 Se at 2.60 to 3.34 Å [1 more Se at 3.79 Å]", "Se1": "3 Sb (1 at 2.69 and 2 at 2.79 Å)", "Se2": "3 Sb (2 at 2.67 and 1 at 3.34 Å, the nearest two 96° apart) and 1 Y at 3.11 Å", "Se3": "4 Sb (2 at 2.67, 1 at 3.23 and 1 at 3.24 Å, the nearest two 96° apart)", "Se4 and Se5": "3 Sb (1 at 2.60 and 2 at 3.25 to 3.26 Å), 2 Y at 2.99 to 3.00 Å and 1 Se at 3.08 Å", "Se6": "3 Y (2 at 2.91 and 1 at 2.99 Å) and 2 Sb at 3.00 Å"}, "shortest_distances_of_other_pairs_Å": {"Y–Y": 3.97, "Sb–Sb": 3.97}, "lowest_mixture_of_other_formulas": [{"formula": "Sb2Se3", "space_group": "Pnma", "share_of_atoms": 0.75, "formation_energy_eV_per_atom": -0.289, "structure_is_from": "the Materials Project"}, {"formula": "Y2Se3", "space_group": "Fddd", "share_of_atoms": 0.25, "formation_energy_eV_per_atom": -2.192, "structure_is_from": "the Materials Project"}], "energy_above_that_mixture_meV_per_atom": 12}, "notes_on_the_results": {"notes": ["DFT reaches this structure both by itself and after a learned potential has taken the relaxation's first steps. No distortion of lower symmetry was looked for, except any that an order of spins or orbitals brings, so the crystal may be unstable against one.", "With a gap as narrow as this crystal's, r²SCAN+rVV10 can put the wrong valley lowest, as it does in Ge.", "Through its 8 Se, Y shares faces with 2 Y and 1 Sb, edges with 2 Y and 6 Sb, and corners with 6 Sb. Through its 6 Se, Sb1 shares edges with 1 Y and 6 Sb, and corners with 2 Y and 3 Sb (Sb–Se–Sb 94 to 131°). Through its 6 Se, Sb2 shares edges with 3 Y and 4 Sb, and corners with 2 Y and 5 Sb (Sb–Se–Sb 94 to 132°). Through its 6 Se, Sb3 shares a face with 1 Y, edges with 2 Y and 4 Sb, and corners with 2 Y and 2 Sb (Sb–Se–Sb 132°).", "The strongest bonds, judged by their lengths, form chains, and the shortest contact between those is Sb–Se at 3.23 Å.", "No moments survive from a start with parallel spins.", "The band gap is indirect, from a point near k = (0.17, 0, 0.33) to the zone-boundary point k = (0.5, 0, 0). At their nearest, the two edges' k-points lie 0.22 Å⁻¹ apart. The least direct gap lies at a point near k = (0.2, 0, 0.19). Here k is in the reciprocal axes of the conventional cell."]}, "run_times": {"relaxation_and_ground_state": ["The learned potential PET-MAD, first guess at the structure, which DFT may not use (20 atoms): 14 s on 4 vCPUs (Intel Xeon).", "r²SCAN+rVV10 single point, 5 runs (20 atoms): from 14 s (24 k-points) to 54 s (18 k-points, spin-polarised) on 4 vCPUs, summing to 2.8 min.", "r²SCAN+rVV10 relaxation, 3 runs (20 atoms): from 3 s (72 k-points, 2 steps) to 6 s (36 k-points, 10 steps) on one H100 GPU, summing to 13 s.", "r²SCAN+rVV10 relaxation (20 atoms, 20 k-points, 6 steps): 32 s on 4 vCPUs (Intel Xeon 6975P-C).", "r²SCAN+rVV10 single point with band energies, 2 runs (20 atoms, 40 k-points): 62 s (bands at 11 k-points) and 91 s (bands at 101 k-points) on 4 vCPUs (Intel Xeon).", "r²SCAN+rVV10 single point with band energies (20 atoms, 40 k-points, bands at 38 k-points): 3 s on one H100 GPU.", "r²SCAN+rVV10+SOC single point with band energies (20 atoms, 24 k-points, bands at 14 k-points): 24 s on 16 vCPUs (AMD EPYC).", "Together these used 31 vCPU-minutes and 17 s of an H100."]}}